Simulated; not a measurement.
{"formula": "Zr2MnFe3", "space_group": "R-3m", "property": "orbital make-up of the electronic states", "method": {"name": "r²SCAN, with Löwdin's projections of the states", "program": "our DFT code", "known_error": "In our tests on 61 crystals, our DFT code and VASP agreed within 0.05 eV on a centre and 1 point on a share nine times in ten, but another choice of orbitals often changes a share by 10 to 60% of itself, and typically moves a centre by 0.1 eV, or by 0.3 for an early metal's d and 0.7 for a metal's p."}, "notes": ["Our DFT code projects the states on free atoms' orbitals, made orthogonal by Löwdin's method, and our own script averages over energy, so counts and shares are approximate.", "A shell's centre is the mean energy of the middle 80% of its filled states, over all its element's atoms, and its marks are the means around their 10% and 90% points. Its count includes its share of the bonds, so a formally empty shell has one too.", "Energies are from the Fermi level, and states are counted down to −12 eV, or −17 for Zr 4d. A shell may have gaps between its marks, so its centre is a mean and needn't be a level. Weight in a distant band can pull a mark far out, and the centre too.", "Densities of states are of both spins, and are converged to about 5%, except beside narrow peaks and in dips. Those at the Fermi level are averaged over about 0.1 eV, so beside a steep edge they take in its tail.", "The rest of the states lies in shells that aren't named, such as most elements' outer s, or in no orbital, as between the atoms. Most metals' empty p shells aren't projected on, so their neighbours' counts and shares take in part of that weight.", "The remaining notes are on the crystal's structure and ground state.", "r²SCAN puts the magnetic metals Cr, Fe and Co too low in energy beside many of their compounds, so one that has been made can seem unstable, most of all where that element is among its competing phases.", "r²SCAN can give a metal moments that are too large, or that the real one lacks, and can choose the wrong order."], "structure": {"cell": {"a": 5.002, "c": 12.563}, "sites": [["Zr", "6c", 0, 0, 0.3756], ["Mn", "3a", 0, 0, 0], ["Fe", "9d", 0.5, 0, 0.5]], "relaxed_in": "r²SCAN", "starting_structure": "a calculated one from the Materials Project"}, "values": {"filled_shells": {"Zr 4d": {"electrons_per_atom": 3.2, "centre_eV": -2.16, "lower_mark_eV": -4.2, "upper_mark_eV": -0.8}, "Mn 3d": {"electrons_per_atom": 5.8, "centre_eV": -2.09, "lower_mark_eV": -3.8, "upper_mark_eV": -0.7}, "Fe 3d": {"electrons_per_atom": 6.8, "centre_eV": -2.33, "lower_mark_eV": -3.9, "upper_mark_eV": -0.8}}, "states_at_the_fermi_level_per_eV_per_atom": 0.34, "mean_states_per_eV_per_atom_in_ranges_from_the_fermi_level": {"−1.5 to 0 eV": 1.33, "−0.3 to 0 eV": 0.31, "0 to 0.3 eV": 0.46, "0 to 1.5 eV": 0.93}, "shares_at_the_fermi_level_percent": {"Fe 3d": 37, "Zr 4d": 26, "Mn 3d": 11, "the rest": 27}, "states_at_the_fermi_level_per_eV_per_atom_of_its_element": {"Zr 4d": 0.26, "Mn 3d": 0.22, "Fe 3d": 0.25}}, "ground_state": {"method": "r²SCAN", "program": "our DFT code", "energy_above_hull_meV_per_atom": 5, "magnetic_order": "ferrimagnetic"}, "notes_on_the_results": {"notes": ["Within 1.5 eV of the Fermi level the density of states, per eV and atom and averaged over about 0.1 eV, is highest (1.98) at −1.35 eV. Within 1.5 eV of the Fermi level it is lowest (0.27) at −0.10 eV."]}, "run_times": {"this_property": ["Our DFT code, r²SCAN single point with density of states (6 atoms, 9×9×9 k-mesh, 16×16×16 k-mesh for the density of states, spin-polarised): 35 s on 16 vCPUs (AMD EPYC)."]}}